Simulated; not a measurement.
{"material": "amorphous Zn₆₆Sn₃₄ oxide", "family": "amorphous oxide semiconductors", "design": {"base": "Zn", "second": "Sn", "second_percent": 34, "third": null, "third_percent": 0, "fourth": null, "fourth_percent": 0}, "nominal_atomic_percent": {"O": 57.26, "Sn": 14.53, "Zn": 28.21}, "method": "One cell of this glass, which learned potentials quenched from the melt and DFT then relaxed. One cell's values scatter about the glass's. Springs kept the hot anions from pairing. So fast a quench leaves more disorder than a real glass has, and the composition may really crystallise or unmix. VASP then calculated the cells in r²SCAN+rVV10 at one k-point, without spin. A cell counts as relaxed if no force is over 0.15 eV/Å. A learned potential proposes how the ions follow a strain or a field, and directions in which it slides are pinned. That can leave one cell's modulus a fifth too high. The moduli are Voigt's averages, an upper bound. Neighbours are counted within 1.32 times the cation's usual distance to its three nearest anions, and their means are over the cations. The mean bond length averages each kind of bond's median. The formation energy is from the elements' crystals and molecules, whose runs had their own cutoff and k-meshes, with no correction. The electrons' responses are plain r²SCAN's. The spectrum is of independent electrons on a finer mesh, with the empty bands raised by HSE06's shift. Tauc's line is fitted where α is 30,000 to 200,000 per cm, and no gap is given where it ends well below the cells' lowest transitions. The index is at 633 nm, from ε∞ in a finite field, with that spectrum's dispersion.", "check_against_measurements": {"summary": "Against measurements on dense films and bulk glasses of oxides and oxynitrides, this method's mean error, and its root-mean-square error in a change, were: density 1% low and 5% (45 cases); Young's modulus 18% low and 21% (29 cases); index 1% high and 3% (34 cases); dielectric constant κ 3% low and 37% (76 cases); Tauc gap 13% low and 23% (31 cases, and 1 with no value). Over amorphous materials of all sorts, they were 1% high and 2% for 50 bond lengths, and 1% high and 13% for 53 coordination numbers. No formation energy or thermal conductivity was compared.", "properties": {"density": {"bar": "met", "least_change_taken_as_resolved": "12%"}, "Young's modulus": {"bar": "missed, with an error in a change of 21% (23% among films), against a bar of 11% and 64% for predicting no change", "least_change_taken_as_resolved": "26%"}, "refractive index": {"bar": "missed, with an error in a change of 4.1% among films, against a bar of 3.5% and 19% for predicting no change", "least_change_taken_as_resolved": "7%"}, "dielectric constant κ": {"bar": "missed, with an error in a change of 37% (45% among films), against a bar of 15% and 90% for predicting no change", "least_change_taken_as_resolved": "57%"}, "mean bond length": {"bar": "missed, with an error in a change of 2.7% among films, against a bar of 2% and 22% for predicting no change", "least_change_taken_as_resolved": "4%"}, "mean coordination number": {"bar": "missed, with an error in a change of 13% (15% among films), against a bar of 10% and 69% for predicting no change", "least_change_taken_as_resolved": "17%"}}}, "atoms_in_the_cell": {"O": 56, "Sn": 14, "Zn": 28}, "density_g_per_cm3": 5.964, "youngs_modulus_gpa": 108.039, "mean_coordination": 4.786, "mean_bond_length_angstrom": 2.021, "formation_energy_ev_per_atom": -1.628, "bulk_modulus_gpa": 109.209, "shear_modulus_gpa": 40.46, "failures": [], "structure_from_the_learned_potential": {"cubic_cell_side_angstrom": 10.718, "positions_angstrom": {"O": [[3.015, 4.815, 4.862], [4.169, 2.625, 3.997], [4.482, 7.581, 9.289], [4.385, 3.344, 1.311], [10.235, 6.872, 7.231], [2.986, 3.89, 7.754], [5.13, 5.855, 7.006], [4.599, 8.88, 6.714], [0.96, 6.556, 4.298], [7.651, 7.872, 7.042], [5.482, 3.12, 6.509], [4.216, 7.637, 4.092], [10.26, 6.084, 1.228], [1.611, 9.107, 6.661], [0.331, 0.817, 3.283], [0.289, 4.301, 6.526], [5.487, 4.532, 9.424], [10.056, 2.654, 1.088], [7.837, 5.608, 5.508], [1.856, 1.905, 10.325], [7.756, 2.751, 10.366], [5.047, 0.538, 5.57], [6.365, 8.14, 1.384], [8.36, 6.315, 3.057], [9.842, 8.554, 4.545], [7.336, 1.802, 7.913], [1.859, 0.905, 7.652], [10.295, 0.704, 5.833], [2.858, 10.26, 4.379], [8.226, 7.834, 10.054], [8.154, 4.72, 8.206], [8.291, 0.44, 3.267], [1.255, 8.452, 2.2], [2.733, 5.214, 10.206], [10.232, 1.888, 8.61], [6.618, 5.68, 0.879], [7.28, 3.315, 2.216], [6.293, 9.908, 9.09], [6.812, 8.838, 4.297], [9.817, 9.902, 8.816], [2.766, 0.578, 1.619], [2.244, 9.555, 9.612], [1.86, 2.234, 5.466], [1.666, 3.532, 2.347], [8.981, 8.751, 1.851], [5.299, 1.926, 10.185], [5.623, 5.176, 3.672], [9.849, 3.967, 3.849], [0.236, 4.6, 9.461], [7.927, 2.711, 4.992], [7.717, 10.589, 6.352], [7.707, 0.157, 0.666], [0.253, 10.649, 0.501], [5.205, 10.349, 2.854], [3.408, 6.051, 2.117], [2.462, 6.705, 7.753]], "Sn": [[7.606, 4.474, 3.844], [3.981, 5.624, 8.668], [0.822, 0.35, 9.269], [3.11, 8.573, 8.033], [8.2, 6.889, 1.113], [3.586, 3.159, 5.927], [1.578, 0.214, 5.735], [4.78, 9.441, 4.712], [6.638, 1.566, 5.936], [3.582, 4.223, 2.893], [1.012, 1.68, 1.582], [6.887, 0.96, 9.701], [7.082, 9.751, 2.443], [6.152, 3.764, 0.483]], "Zn": [[0.496, 7.752, 5.811], [10.306, 7.094, 3.057], [9.124, 0.628, 7.543], [5.283, 6.661, 2.266], [9.207, 9.639, 0.031], [9.161, 8.049, 8.282], [1.97, 3.57, 9.439], [9.772, 2.029, 4.326], [8.052, 7.506, 5.01], [6.529, 3.649, 8.088], [8.868, 10.167, 4.895], [10.447, 4.293, 2.052], [9.335, 3.524, 9.475], [6.428, 9.316, 7.261], [6.971, 6.12, 7.382], [0.912, 4.66, 4.728], [8.412, 1.81, 1.712], [10.567, 9.712, 2.804], [3.798, 0.936, 3.252], [4.642, 6.092, 5.203], [2.056, 9.528, 0.873], [0.864, 5.649, 7.923], [1.09, 5.779, 0.153], [3.712, 1.7, 0.346], [2.467, 7.347, 3.257], [6.098, 8.259, 10.11], [9.289, 5.088, 6.676], [0.699, 2.564, 7.153]]}}, "structure_relaxed_by_dft": {"cubic_cell_side_angstrom": 10.691, "positions_angstrom": {"O": [[3.015, 4.805, 4.862], [4.183, 2.617, 3.998], [4.461, 7.571, 9.266], [4.369, 3.316, 1.307], [10.197, 6.846, 7.208], [2.978, 3.87, 7.75], [5.118, 5.845, 6.993], [4.58, 8.846, 6.682], [0.958, 6.511, 4.288], [7.633, 7.862, 7.017], [5.474, 3.125, 6.485], [4.221, 7.618, 4.056], [10.234, 6.079, 1.224], [1.607, 9.08, 6.63], [0.344, 0.807, 3.286], [0.292, 4.287, 6.505], [5.487, 4.544, 9.402], [10.04, 2.642, 1.084], [7.798, 5.582, 5.5], [1.851, 1.899, 10.299], [7.74, 2.748, 10.348], [5.007, 0.538, 5.586], [6.346, 8.124, 1.381], [8.33, 6.297, 3.054], [9.826, 8.53, 4.524], [7.318, 1.798, 7.889], [1.869, 0.899, 7.622], [10.255, 0.695, 5.815], [2.85, 10.226, 4.354], [8.206, 7.811, 10.02], [8.136, 4.713, 8.188], [8.27, 0.456, 3.272], [1.251, 8.41, 2.187], [2.746, 5.212, 10.199], [10.206, 1.888, 8.593], [6.607, 5.663, 0.88], [7.237, 3.29, 2.216], [6.254, 9.887, 9.071], [6.8, 8.821, 4.281], [9.789, 9.882, 8.791], [2.766, 0.558, 1.608], [2.229, 9.523, 9.578], [1.853, 2.232, 5.433], [1.663, 3.525, 2.369], [8.954, 8.732, 1.854], [5.275, 1.924, 10.118], [5.595, 5.158, 3.653], [9.804, 3.951, 3.825], [0.244, 4.604, 9.464], [7.904, 2.706, 4.983], [7.681, 10.561, 6.335], [7.684, 0.155, 0.667], [0.25, 10.623, 0.506], [5.201, 10.342, 2.844], [3.389, 6.034, 2.096], [2.448, 6.686, 7.736]], "Sn": [[7.579, 4.456, 3.831], [3.972, 5.616, 8.647], [0.82, 0.357, 9.242], [3.097, 8.556, 8.0], [8.178, 6.875, 1.112], [3.575, 3.146, 5.919], [1.559, 0.214, 5.698], [4.766, 9.424, 4.693], [6.613, 1.563, 5.917], [3.596, 4.218, 2.894], [1.023, 1.674, 1.587], [6.876, 0.957, 9.674], [7.072, 9.735, 2.432], [6.13, 3.757, 0.479]], "Zn": [[0.501, 7.71, 5.793], [10.273, 7.06, 3.06], [9.095, 0.639, 7.512], [5.259, 6.676, 2.275], [9.193, 9.611, 0.03], [9.142, 8.031, 8.257], [1.968, 3.574, 9.443], [9.725, 2.011, 4.301], [8.018, 7.473, 4.996], [6.509, 3.642, 8.063], [8.833, 10.121, 4.89], [10.416, 4.287, 2.034], [9.315, 3.533, 9.451], [6.402, 9.295, 7.247], [6.957, 6.116, 7.377], [0.92, 4.601, 4.694], [8.392, 1.81, 1.698], [10.553, 9.677, 2.797], [3.787, 0.947, 3.235], [4.63, 6.088, 5.195], [2.049, 9.482, 0.858], [0.849, 5.635, 7.909], [1.113, 5.793, 0.181], [3.711, 1.669, 0.331], [2.455, 7.318, 3.254], [6.084, 8.231, 10.078], [9.262, 5.056, 6.642], [0.724, 2.57, 7.154]]}}, "run_times": ["melt and quench on the learned potential PET-MAD-S 1.6 (with VASP's single points, to correct its pressure), 6 runs (98 to 103 atoms): 1,753 to 3,470 s each on 16 vCPUs (AMD EPYC, Intel Xeon).", "r²SCAN+rVV10 relaxation in VASP, 6 runs (98 to 103 atoms): 775 to 1,118 s each on 16 vCPUs (AMD EPYC, Intel Xeon).", "r²SCAN response to a field in VASP, 4 runs (98 to 103 atoms): 1,490 to 4,051 s each on 16 vCPUs (AMD EPYC, Intel Xeon).", "r²SCAN+rVV10 force constants in VASP, 4 runs (98 to 103 atoms): 1,407 to 2,781 s each on 16 vCPUs (AMD EPYC, Intel Xeon).", "r²SCAN+rVV10 elastic constants in VASP, 6 runs (98 to 103 atoms): 2,239 to 3,943 s each on 16 vCPUs (AMD EPYC, Intel Xeon).", "HSE06 levels in VASP, 4 runs (98 to 103 atoms): 229 to 426 s each on 16 vCPUs (AMD EPYC, Intel Xeon).", "r²SCAN optical spectrum in VASP, 4 runs (98 to 103 atoms): 1,390 to 3,230 s each on 16 vCPUs (AMD EPYC, Intel Xeon)."]}